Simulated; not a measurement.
{"formula": "Sc4BiAs2", "space_group": "Cmcm", "property": "plasma frequency and Fermi velocity", "method": {"name": "r²SCAN", "program": "The DFT code and BoltzTraP2 26.3.1", "known_error": "In our tests on 28 metals, its plasma frequencies missed the measured ones by 13% in the median and were mostly too high, most of all in the magnets Fe and FeSn, at 1.7 and 2.6 times the measured."}, "notes": ["BoltzTraP2 interpolated the bands from 795 irreducible k-points. The sums over the Fermi surface are at 300 K, without spin–orbit coupling. The plasma frequency is Drude's, unscreened. All electrons are taken to have one mean free path λ, which isn't calculated. Correlations that make electrons heavier are left out."], "structure": {"cell": {"a": 3.96, "b": 12.677, "c": 12.894}, "sites": [["Sc", "4a", 0, 0, 0], ["Sc", "4c", 0, 0.4308, 0.25], ["Sc", "8f", 0, 0.2612, 0.6203], ["Bi", "4c", 0, 0.1068, 0.25], ["As", "8f", 0, 0.3666, 0.0562]], "relaxed_in": "r²SCAN", "starting_structure": "a calculated one from the Alexandria database"}, "values": {"plasma_frequency_eV": 2.22, "rms_fermi_velocity_1e5_m_per_s": 2.61, "resistivity_times_mean_free_path_1e-16_ohm_m2": 27.5, "lowest_plasma_frequency_eV": 1.21, "highest_plasma_frequency_eV": 2.66, "resistivity_times_mean_free_path_along_best_axis_1e-16_ohm_m2": 19.0, "resistivity_times_mean_free_path_along_worst_axis_1e-16_ohm_m2": 85.3}, "ground_state": {"method": "r²SCAN", "program": "dft", "energy_above_hull_meV_per_atom": 42, "magnetic_order": "none"}, "notes_on_the_results": {"notes": ["The plasma frequency is 2.66 eV along a, 2.51 along b and 1.21 along c, with a root mean square of 2.22. On their own k-mesh, these sums have 0.64 states per eV and atom at the Fermi level.", "The resistivity times λ is 19.0 × 10⁻¹⁶ Ω m² along a, 22.4 along b and 85.3 along c, with a harmonic mean of 27.5."]}, "run_times": {"this_property": ["r²SCAN single point with band energies, 7 runs (14 atoms, 180 k-points): from 11 s (bands at 54 k-points) to 33 s (bands at 795 k-points) on 16 vCPUs, summing to 2.6 min.", "BoltzTraP2, band interpolation and Boltzmann transport, 4 runs (14 atoms, 7 bands): from 4 s (54 irreducible k-points) to 8 s (795 irreducible k-points) on 4 vCPUs (AMD EPYC), summing to 20 s.", "Together these used 42 vCPU-minutes."]}}